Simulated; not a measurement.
{"formula": "AgMnS2", "space_group": "Cm", "property": "altermagnetism and spin splitting", "method": {"name": "r²SCAN", "program": "dft", "known_error": "Its classing of a given order agreed with a second analysis for all 137 antiferromagnets in our tests, so it is as sure as the calculated order and structure."}, "notes": ["These values belong to the calculated collinear order, which may well not be the real one, and another order would have others.", "In the calculated order, spins are opposed in all of the Mn–Mn pairs at 3.53 Å and in none at 3.65 Å. The real crystal's pattern can be another.", "The remaining notes are on the crystal's structure and ground state.", "Without a U, r²SCAN can turn an insulating sulfide or selenide with moments into a metal, as r²SCAN did GaV₄S₈ in our tests, though most such metals had no gap in HSE06 either.", "r²SCAN can give a metal moments that are too large, or that the real one lacks, and can choose the wrong order."], "caution": "The crystal's structure or ground state is in some doubt; see the notes after the results.", "structure": {"cell": {"a": 6.029, "b": 3.654, "c": 6.993, "beta": 103.81}, "sites": [["Ag", "2a", 0, 0, 0], ["Mn", "2a", 0.1293, 0, 0.4605], ["S", "2a", 0.3946, 0, 0.2536], ["S", "2a", 0.8531, 0, 0.6477]], "relaxed_in": "r²SCAN", "starting_structure": "a calculated one from the Alexandria database"}, "values": {"is_altermagnet": false, "largest_spin_moment_within_a_sphere_μB": 3.66}, "ground_state": {"method": "r²SCAN", "program": "dft", "energy_above_hull_meV_per_atom": 27, "magnetic_order": "antiferromagnetic"}, "notes_on_the_results": {"notes": ["It isn't an altermagnet, since a translation takes one spin's atoms to the other's, which makes the two spins' bands the same at every k-point. None of the orders that were searched is one.", "The remaining notes are on the crystal's structure and ground state.", "The crystal's relaxation began in space group R3m with 4 atoms in the primitive cell, and didn't keep that symmetry.", "Against the structure on which the magnetic orders were first compared, the lowest one's relaxation strains the crystal by up to 4.4% and shifts atoms by up to 0.12 Å."]}}